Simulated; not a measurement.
{"formula": "C32H30N10O4S2", "space_group": "P-1", "property": "refractive index and optical absorption", "method": {"name": "r²SCAN+rVV10 by independent particles, moved to HSE06's gap, without excitons, local fields, phonons or spin–orbit coupling", "program": "dft", "known_error": "In our tests on three crystals of molecules or rare-gas atoms the refractive index was 6 to 9% too high, partly because their relaxed cells are denser than the measured ones."}, "notes": ["Local fields, which are strong in a molecule or a molecular ion, would lower the index most along its bonds, and can halve the birefringence, though they hardly changed a carbonate's.", "The onsets rest on HSE06's gap, which is too narrow in such crystals, and leave out excitons, which lower a real edge and so take back much of that error, or reverse it. In our two tests, that gap lay 0.3 and 0.4 eV above the measured edge of absorption.", "Coordinates of k are in the reciprocal axes of the conventional cell.", "The remaining notes are on the crystal's structure and ground state.", "In a crystal of molecules, the gap in r²SCAN+rVV10 was typically 35 to 45% narrower than by G₀W₀ in our tests."], "values": {"refractive_index_at_long_wavelengths": 1.84, "electronic_permittivity": 3.38, "refractive_index_at_589_nm": 1.92, "refractive_index_at_589_nm_by_polarisation": {"at 32° from b": 1.74, "at 40° from c": 1.88, "at 45° from a": 2.11}, "birefringence_at_long_wavelengths": 0.304, "birefringence_at_589_nm": 0.376, "abbe_number": 13, "onset_of_direct_absorption_at_1_per_μm_eV": 3.03, "onset_above_band_gap_eV": 0.04, "onset_of_direct_absorption_at_10_per_μm_eV": 3.47, "direct_absorption_at_589_nm_per_μm": 0, "efficiency_of_an_ideal_solar_cell_0.5_μm_thick_by_direct_absorption_percent": 2.7}, "structure": {"cell": {"a": 5.706, "b": 7.642, "c": 18.096, "alpha": 101.28, "beta": 97.68, "gamma": 101.47}, "sites": [["C", "2i", 0.009, 0.139, 0.3731], ["C", "2i", 0.0027, 0.7294, 0.4773], ["C", "2i", 0.0003, 0.7577, 0.917], ["C", "2i", 0.1777, 0.333, 0.9822], ["C", "2i", 0.1878, 0.3359, 0.4879], ["C", "2i", 0.2007, 0.336, 0.0597], ["C", "2i", 0.1892, 0.9349, 0.5971], ["C", "2i", 0.204, 0.8427, 0.0403], ["C", "2i", 0.2, 0.8681, 0.52], ["C", "2i", 0.3076, 0.7382, 0.2623], ["C", "2i", 0.3007, 0.4212, 0.7591], ["C", "2i", 0.3416, 0.5987, 0.2979], ["C", "2i", 0.3312, 0.2789, 0.7931], ["C", "2i", 0.3985, 0.9358, 0.4828], ["C", "2i", 0.4727, 0.802, 0.2179], ["C", "2i", 0.4577, 0.4809, 0.7102], ["H", "2i", 0.004, 0.3277, 0.5829], ["H", "2i", 0.0189, 0.0907, 0.3133], ["H", "2i", 0.0005, 0.7646, 0.8578], ["H", "2i", 0.1561, 0.8015, 0.2696], ["H", "2i", 0.1512, 0.4862, 0.7679], ["H", "2i", 0.2159, 0.549, 0.3332], ["H", "2i", 0.2007, 0.2284, 0.8271], ["H", "2i", 0.3253, 0.4035, 0.9587], ["H", "2i", 0.3395, 0.444, 0.5213], ["H", "2i", 0.3322, 0.0441, 0.6339], ["H", "2i", 0.3645, 0.4074, 0.1005], ["H", "2i", 0.3077, 0.6891, 0.6903], ["H", "2i", 0.3751, 0.8739, 0.4222], ["H", "2i", 0.4573, 0.3417, 0.3584], ["H", "2i", 0.4481, 0.9869, 0.9327], ["O", "2i", 0.2449, 0.0587, 0.2068], ["O", "2i", 0.3125, 0.8777, 0.7969], ["N", "2i", 0.0231, 0.7546, 0.0685], ["N", "2i", 0.1961, 0.2734, 0.4142], ["N", "2i", 0.2032, 0.8477, 0.9665], ["N", "2i", 0.4161, 0.9372, 0.0893], ["N", "2i", 0.4106, 0.6046, 0.6695], ["S", "2i", 0.4514, -0.0036, 0.1839]], "relaxed_in": "r²SCAN+rVV10", "starting_structure": "a measured one from the Crystallography Open Database"}, "ground_state": {"method": "r²SCAN+rVV10", "program": "dft", "energy_above_hull_meV_per_atom": 232, "magnetic_order": "none"}, "notes_on_the_results": {"notes": ["Every transition is moved up by 0.80 eV, which makes the least direct gap 3.01 eV, as in HSE06. That is also its band gap, to within 0.02 eV.", "The transition across r²SCAN+rVV10's least direct gap, at the zone-boundary point k = (0.5, −0.5, 0), is forbidden or nearly so: its Kane energy 2|p|²/m is under 0.01 eV. The first transition at that point whose mean Kane energy is 1 eV or more lies 0.90 eV higher.", "Some polarisation reaches 1 per μm at 3.01 eV, and each has done so by 3.57 eV. But they don't all reach it at once until 4.35 eV.", "Up to 10 eV, the mean ε₂, smoothed by 0.1 eV, has 5 peaks, of which the lowest in energy and the most prominent are 2.1 at 3.6 eV, 4.5 at 4.6 eV, 3.6 at 6.1 eV and 2.2 at 7.0 eV.", "Sunlight (AM1.5G) offers 1.9 mA/cm² above the band gap of 2.99 eV, of which a film 500 nm thick on a mirror, with no reflection at its front, absorbs 1.1. With only the radiative loss of a perfect absorber with that gap, a film's efficiency would be 2.7%.", "The remaining notes are on the crystal's structure and ground state.", "Its volume ends 5% smaller than in the measured structure from which it began. The calculation leaves out thermal and zero-point expansion."]}, "run_times": {"this_property": ["HSE06 single point with band energies (78 atoms, 12 k-points, bands at 6 k-points): 64 s on 32 vCPUs (Intel Xeon).", "r²SCAN+rVV10 single point with independent-particle optics (78 atoms, 30 k-points, 306 bands, k·p interpolation between the k-points): 2.0 min on 16 vCPUs (Intel Xeon).", "r²SCAN+rVV10 single point with independent-particle optics (78 atoms, 30 k-points, 1 k-point for the optics, 100 empty bands): 66 s on 16 vCPUs (Intel Xeon).", "Together these used 83 vCPU-minutes."]}}